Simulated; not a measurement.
{"formula": "P4N3Cl11", "space_group": "R3", "property": "Bader charges", "method": {"name": "r²SCAN+rVV10, with Bader's analysis of the density", "program": "our DFT code", "known_error": "In our tests on over 100 crystals, our DFT code's and VASP's mean charges of an element differed by 0.01 e in the median, and by about 0.3 e at most, in perchlorates, where our DFT code's match a calculation with all the electrons."}, "notes": ["Sites are numbered by element in the order of the structure's list, and are given only where an element's atoms differ by 0.05 e or more.", "A Bader charge is not an oxidation state: in a salt it's usually smaller, and in an alloy it also counts how the atoms share the space.", "Our own script averages the atoms' charges, and gives any maximum of the density on a bond between two like atoms of a non-metal or metalloid to those atoms.", "The remaining notes are on the crystal's structure and ground state.", "In a crystal of molecules, the gap in r²SCAN+rVV10 was typically 35 to 45% narrower than by G₀W₀ in our tests."], "values": {"mean_charges_e": {"P": 3.2, "N": -2.12, "Cl": -0.58}, "charges_of_unlike_sites_e": {"P1": 3.53, "P2": 3.09, "Cl1": -0.66, "Cl2": -0.62, "Cl3": -0.56, "Cl4": -0.58, "Cl5": -0.58}, "mean_basin_volumes_Å3": {"P": 5.1, "N": 18.5, "Cl": 31.5}}, "structure": {"cell": {"a": 10.598, "c": 14.17}, "sites": [["P", "3a", 0, 0, 0], ["P", "9b", 0.021, 0.5441, 0.6849], ["N", "9b", 0.0536, 0.1616, 0.0362], ["Cl", "3a", 0, 0, 0.6249], ["Cl", "3a", 0, 0, 0.857], ["Cl", "9b", 0.0169, 0.729, 0.6714], ["Cl", "9b", 0.1751, 0.4106, 0.9012], ["Cl", "9b", 0.2153, 0.4466, 0.123]], "relaxed_in": "r²SCAN+rVV10", "starting_structure": "a measured one from the Crystallography Open Database"}, "ground_state": {"method": "r²SCAN+rVV10", "program": "our DFT code", "energy_above_hull_meV_per_atom": 18, "magnetic_order": "none"}, "notes_on_the_results": {"notes": ["The basins leave out 8% of the cell, where the density is under 0.001 electrons per bohr³."]}, "run_times": {"this_property": ["Our DFT code, r²SCAN+rVV10 single point with Bader charges (18 atoms, 108 k-points): 29 s on 16 vCPUs (Intel Xeon)."]}}